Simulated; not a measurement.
{"series": "Er on Si's site in 3C-SiC, at each charge, as a scatterer of heat", "what_changes": "the charge", "about": "These values are gathered from the members' own records, and the series may have further members that aren't given here. A pair of members is compared in the methods that have both. The methods disagree on it if two put it in opposite orders, each by more than any stated margin, and it's otherwise too close to tell if one is within that margin. Signs are counted likewise. A percentage is null where the mean size is within the margin. Agreement between methods doesn't show that they're right.", "quantities": [{"quantity": "the thermal resistivity that 1e20 defects per cm³ add at 300 K, in m K/kW", "methods_and_checks": ["Each value is from VASP's force constants in that method, our T-matrix for one defect, and phono3py's Boltzmann equation, with our own sum over the three lowest branches. HSE06 and PBEsol take part of their force constants from r²SCAN, so the three aren't independent. Scattering by free carriers is left out, and for dopants that give them the measured added resistivity is typically four times r²SCAN's. For other impurities r²SCAN's is typically off by a factor of 1.6, either way. Both missed our pass mark of 1.5. Defects nearly always lower the conductivity, so the tally of signs says little here."], "members": [{"member": "a charge of 0", "r²SCAN": 5.04, "HSE06": 4.99}, {"member": "a charge of −1", "r²SCAN": 4.62, "HSE06": 4.56, "PBEsol": 4.84}], "agreement": {"all methods": {"on_each_member's_sign": {"agree": 2, "disagree": 0}, "on_each_pair's_order": {"agree": 1, "disagree": 0}}, "HSE06 against r²SCAN": {"on_each_member's_sign": {"agree": 2, "disagree": 0}, "on_each_pair's_order": {"agree": 1, "disagree": 0}, "mean_difference": -0.055, "mean_absolute_difference_as_percent_of_the_mean_size": 1.1, "mean_absolute_difference_in_changes_between_members_as_percent_of_their_mean_size": 2.4}}}, {"quantity": "the fall in the conductivity, as a mean over directions, at 300 K with 1e20 defects per cm³, in per cent", "methods_and_checks": ["Each value is from VASP's force constants in that method, our T-matrix for one defect, and phono3py's Boltzmann equation, with our own sum over the three lowest branches. HSE06 and PBEsol take part of their force constants from r²SCAN, so the three aren't independent. Scattering by free carriers is left out, and for dopants that give them the measured added resistivity is typically four times r²SCAN's. For other impurities r²SCAN's is typically off by a factor of 1.6, either way. Both missed our pass mark of 1.5. Defects nearly always lower the conductivity, so the tally of signs says little here."], "members": [{"member": "a charge of 0", "r²SCAN": 70.6, "HSE06": 72.1}, {"member": "a charge of −1", "r²SCAN": 68.8, "HSE06": 70.2, "PBEsol": 69.1}], "agreement": {"margin": 1.0, "all methods": {"on_each_member's_sign": {"agree": 2, "disagree": 0}, "on_each_pair's_order": {"agree": 1, "disagree": 0}}, "HSE06 against r²SCAN": {"on_each_member's_sign": {"agree": 2, "disagree": 0}, "on_each_pair's_order": {"agree": 1, "disagree": 0}, "mean_difference": 1.45, "mean_absolute_difference_as_percent_of_the_mean_size": 2.1, "mean_absolute_difference_in_changes_between_members_as_percent_of_their_mean_size": 5.6}}}, {"quantity": "the guest's mean stiffness against being moved alone, as a change in per cent from that of the atom that it replaces", "methods_and_checks": ["Each value is from VASP's force constants in that method, our T-matrix for one defect, and phono3py's Boltzmann equation, with our own sum over the three lowest branches. HSE06 and PBEsol take part of their force constants from r²SCAN, so the three aren't independent. Scattering by free carriers is left out, and for dopants that give them the measured added resistivity is typically four times r²SCAN's. For other impurities r²SCAN's is typically off by a factor of 1.6, either way. Both missed our pass mark of 1.5."], "members": [{"member": "a charge of 0", "r²SCAN": -21.0, "HSE06": -22.0}, {"member": "a charge of −1", "r²SCAN": -10.0, "HSE06": -12.0, "PBEsol": -10.0}], "agreement": {"margin": 2.0, "all methods": {"on_each_member's_sign": {"agree": 2, "disagree": 0}, "on_each_pair's_order": {"agree": 1, "disagree": 0}}, "HSE06 against r²SCAN": {"on_each_member's_sign": {"agree": 2, "disagree": 0}, "on_each_pair's_order": {"agree": 1, "disagree": 0}, "mean_difference": -1.5, "mean_absolute_difference_as_percent_of_the_mean_size": 9.7, "mean_absolute_difference_in_changes_between_members_as_percent_of_their_mean_size": 9.1}}}]}